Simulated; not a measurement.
{"material": "amorphous Si₀.₅Ti₀.₅O₁.₂₂N₀.₅₂ on GaN", "family": "amorphous insulators on GaN and silicon carbide", "design": {"channel": "GaN", "host": "Ti", "guest": "Si", "share": 0.5, "nitrogen": 0.3}, "what": "one periodic stack of amorphous Si₀.₅Ti₀.₅O₁.₂₂N₀.₅₂ and GaN(0001), with two interfaces", "formula": "Ga120Ti22H18N146O58Si22", "method": "Quenched from the melt with the learned potential PET-MAD, and partly relaxed in r²SCAN with the channel's inner planes held. The barriers use this stack's line-up, HSE06 edges for the channel, and dielectric-dependent PBE0 edges for the vibrating glass. The channel is two mirrored halves, whose backs are capped with hydrogen and face each other across a gap.", "check_against_measurements": {"summary": "Barriers for holes were compared with 18 photoemission values from three groups, mostly of simple oxides on GaN. A change of insulator within one group's values was 0.63 eV off, against 1.03 eV for predicting no change, but among the metal oxides alone it was hardly better than predicting no change. Barriers for electrons failed the same check (1.6 eV off, no better than no change), and oxynitrides, the interface's own dipole and the other properties are unchecked.", "properties": {"barrier for holes": {"bar": "missed, with an error in a change of 0.63 eV, where 0.5 was allowed and predicting no change gives 1.03", "least_change_taken_as_resolved": "0.65 eV"}}, "failed": {"barrier for electrons": "an error in a change of 1.63 eV, against a bar of 0.50 and 1.60 for predicting no change"}}, "known_limit": "Against 12 measured cases on GaN and SiC, ten of this method's conduction edges were within about 0.8 eV, as often high as low. MgO's was about 3 eV too low, and that of an oxide of Al and Ti 1.5 eV too high. So a change in the barrier for electrons between insulators was no better than predicting none.", "caveats": ["By our own rule, a cell is partly crystallised if its cations' strongest Bragg peak is over half a perfect crystal's. Glassy ones have 0.15 to 0.4 of it, and some lie between.", "The hybrid's gaps of these glasses can miss those of real films by about 2 eV either way. Silica's is 9.9 eV against a measured 8.9 (Afanas'ev and Stesmans, 2000), and MgO's barriers on GaN are 2.3 eV for holes and 0.1 for electrons, against a measured 1.2 and 2.8 (Supardan and colleagues, 2019)."], "against_photoemission": "This very pair wasn't compared. In the check's SiO₂ on GaN, the barrier for holes is within 0.1 eV of the median of 2 series of measurements (whose values span 1.2 eV). In the check's TiO₂ on GaN, the insulator's conduction edge over the channel's valence edge is 0.53 eV above one group's measured value, and the barrier for holes is 0.34 eV above one group's measured value. Nitrogen moves the valence edge, and this design may miss by another amount.", "quench_ps": 13.8, "partly_crystallised": false, "strongest_bragg_peak_of_the_cations": 0.175, "barriers_ev": {"electrons": 1.105, "holes": 0.317}, "r2scan_gap_at_one_k_point_ev": 1.407, "largest_force_left_ev_angstrom": 0.097, "structure_from_learned_potential": {"lattice_angstrom": [[9.567, 5.524, 0.0], [-9.567, 5.524, 0.0], [0.0, 0.0, 45.794]], "sites_fractional": [["Ga", 0.9997, 0.5068, 0.6097], ["Ga", 0.1696, 0.846, 0.6095], ["Ga", 0.0044, 0.0139, 0.6133], ["Ga", 0.1732, 0.3444, 0.6112], ["Ga", 0.3347, 0.6734, 0.6113], ["Ga", 0.3399, 0.1729, 0.6125], ["Ga", 0.5065, 0.5048, 0.6123], ["Ga", 0.6586, 0.8273, 0.614], ["Ga", 0.5033, 0.001, 0.6128], ["Ga", 0.6719, 0.3372, 0.6137], ["Ga", 0.8322, 0.6722, 0.6088], ["Ga", 0.8355, 0.1734, 0.6146], ["N", 0.1659, 0.6744, 0.5976], ["N", 0.34, 0.0061, 0.598], ["N", 0.1715, 0.1743, 0.5985], ["N", 0.3399, 0.5084, 0.599], ["N", 0.5007, 0.836, 0.5978], ["N", 0.5063, 0.3367, 0.5982], ["N", 0.666, 0.6704, 0.5969], ["N", 0.8305, 0.001, 0.6016], ["N", 0.6695, 0.1701, 0.5996], ["N", 0.8327, 0.5027, 0.597], ["N", 0.0011, 0.845, 0.5989], ["N", 0.0017, 0.3396, 0.5982], ["Ga", 0.1666, 0.6674, 0.5551], ["Ga", 0.3354, 0.0015, 0.5555], ["Ga", 0.1676, 0.1674, 0.5559], ["Ga", 0.3346, 0.5011, 0.5559], ["Ga", 0.5005, 0.8339, 0.5557], ["Ga", 0.5014, 0.3337, 0.556], ["Ga", 0.6655, 0.667, 0.5552], ["Ga", 0.8323, 0.9997, 0.5571], ["Ga", 0.6673, 0.1675, 0.5565], ["Ga", 0.8323, 0.4991, 0.555], ["Ga", 0.0001, 0.8353, 0.5555], ["Ga", 0.9997, 0.3335, 0.5557], ["N", 0.0, 0.5, 0.542], ["N", 0.1667, 0.8333, 0.542], ["N", 0.0, 0.0, 0.542], ["N", 0.1667, 0.3333, 0.542], ["N", 0.3333, 0.6667, 0.542], ["N", 0.3333, 0.1667, 0.542], ["N", 0.5, 0.5, 0.542], ["N", 0.6667, 0.8333, 0.542], ["N", 0.5, 0.0, 0.542], ["N", 0.6667, 0.3333, 0.542], ["N", 0.8333, 0.6667, 0.542], ["N", 0.8333, 0.1667, 0.542], ["Ga", 0.0, 0.5, 0.4993], ["Ga", 0.1667, 0.8333, 0.4993], ["Ga", 0.0, 0.0, 0.4993], ["Ga", 0.1667, 0.3333, 0.4993], ["Ga", 0.3333, 0.6667, 0.4993], ["Ga", 0.3333, 0.1667, 0.4993], ["Ga", 0.5, 0.5, 0.4993], ["Ga", 0.6667, 0.8333, 0.4993], ["Ga", 0.5, 0.0, 0.4993], ["Ga", 0.6667, 0.3333, 0.4993], ["Ga", 0.8333, 0.6667, 0.4993], ["Ga", 0.8333, 0.1667, 0.4993], ["N", 0.1667, 0.6667, 0.4853], ["N", 0.3333, 1.0, 0.4853], ["N", 0.1667, 0.1667, 0.4853], ["N", 0.3333, 0.5, 0.4853], ["N", 0.5, 0.8333, 0.4853], ["N", 0.5, 0.3333, 0.4853], ["N", 0.6667, 0.6667, 0.4853], ["N", 0.8333, 1.0, 0.4853], ["N", 0.6667, 0.1667, 0.4853], ["N", 0.8333, 0.5, 0.4853], ["N", 0.0, 0.8333, 0.4853], ["N", 1.0, 0.3333, 0.4853], ["Ga", 0.1667, 0.6667, 0.4425], ["Ga", 0.3333, 1.0, 0.4425], ["Ga", 0.1667, 0.1667, 0.4425], ["Ga", 0.3333, 0.5, 0.4425], ["Ga", 0.5, 0.8333, 0.4425], ["Ga", 0.5, 0.3333, 0.4425], ["Ga", 0.6667, 0.6667, 0.4425], ["Ga", 0.8333, 1.0, 0.4425], ["Ga", 0.6667, 0.1667, 0.4425], ["Ga", 0.8333, 0.5, 0.4425], ["Ga", 0.0, 0.8333, 0.4425], ["Ga", 1.0, 0.3333, 0.4425], ["N", 0.0, 0.5, 0.4286], ["N", 0.1667, 0.8333, 0.4286], ["N", 0.0, 0.0, 0.4286], ["N", 0.1667, 0.3333, 0.4286], ["N", 0.3333, 0.6667, 0.4286], ["N", 0.3333, 0.1667, 0.4286], ["N", 0.5, 0.5, 0.4286], ["N", 0.6667, 0.8333, 0.4286], ["N", 0.5, 0.0, 0.4286], ["N", 0.6667, 0.3333, 0.4286], ["N", 0.8333, 0.6667, 0.4286], ["N", 0.8333, 0.1667, 0.4286], ["Ga", 0.0, 0.5, 0.3858], ["Ga", 0.1667, 0.8333, 0.3858], ["Ga", 0.0, 0.0, 0.3858], ["Ga", 0.1667, 0.3333, 0.3858], ["Ga", 0.3333, 0.6667, 0.3858], ["Ga", 0.3333, 0.1667, 0.3858], ["Ga", 0.5, 0.5, 0.3858], ["Ga", 0.6667, 0.8333, 0.3858], ["Ga", 0.5, 0.0, 0.3858], ["Ga", 0.6667, 0.3333, 0.3858], ["Ga", 0.8333, 0.6667, 0.3858], ["Ga", 0.8333, 0.1667, 0.3858], ["N", 0.1667, 0.6667, 0.3719], ["N", 0.3333, 1.0, 0.3719], ["N", 0.1667, 0.1667, 0.3719], ["N", 0.3333, 0.5, 0.3719], ["N", 0.5, 0.8333, 0.3719], ["N", 0.5, 0.3333, 0.3719], ["N", 0.6667, 0.6667, 0.3719], ["N", 0.8333, 1.0, 0.3719], ["N", 0.6667, 0.1667, 0.3719], ["N", 0.8333, 0.5, 0.3719], ["N", 0.0, 0.8333, 0.3719], ["N", 1.0, 0.3333, 0.3719], ["H", 0.3333, 1.0, 0.3496], ["H", 0.1667, 0.1667, 0.3496], ["H", 0.3333, 0.5, 0.3496], ["H", 0.5, 0.8333, 0.3496], ["H", 0.6667, 0.6667, 0.3496], ["H", 0.6667, 0.1667, 0.3496], ["H", 0.8333, 0.5, 0.3496], ["H", 0.0, 0.8333, 0.3496], ["H", 1.0, 0.3333, 0.3496], ["Ga", 0.0004, 0.4933, 0.9987], ["Ga", 0.1588, 0.823, 0.9975], ["Ga", 0.9919, 0.9936, 0.0007], ["Ga", 0.1605, 0.333, 0.0065], ["Ga", 0.3306, 0.6698, 0.9994], ["Ga", 0.3229, 0.1653, 0.9972], ["Ga", 0.4956, 0.4961, 0.0026], ["Ga", 0.6576, 0.8331, 0.9998], ["Ga", 0.4958, 0.9962, 0.9991], ["Ga", 0.6549, 0.3252, 0.9994], ["Ga", 0.8315, 0.6649, 0.0007], ["Ga", 0.8258, 0.1653, 0.0006], ["N", 0.1613, 0.6628, 0.0146], ["N", 0.3245, 0.9974, 0.0108], ["N", 0.1582, 0.1631, 0.014], ["N", 0.3296, 0.5001, 0.0135], ["N", 0.4937, 0.8304, 0.0154], ["N", 0.4891, 0.3273, 0.015], ["N", 0.6633, 0.6645, 0.014], ["N", 0.8282, 0.998, 0.0134], ["N", 0.6596, 0.1639, 0.0145], ["N", 0.8292, 0.4942, 0.0116], ["N", 0.9978, 0.8308, 0.0141], ["N", 0.9936, 0.3281, 0.0161], ["Ga", 0.1661, 0.6666, 0.0564], ["Ga", 0.3321, 0.9994, 0.0551], ["Ga", 0.1664, 0.1649, 0.0573], ["Ga", 0.3342, 0.5021, 0.0574], ["Ga", 0.4993, 0.8333, 0.057], ["Ga", 0.4986, 0.3318, 0.057], ["Ga", 0.667, 0.6673, 0.0568], ["Ga", 0.8327, 0.9999, 0.0565], ["Ga", 0.6652, 0.166, 0.0567], ["Ga", 0.833, 0.4989, 0.0557], ["Ga", 0.0007, 0.8328, 0.0567], ["Ga", 0.9978, 0.333, 0.0581], ["N", 0.0, 0.5, 0.0707], ["N", 0.1667, 0.8333, 0.0707], ["N", 0.0, 0.0, 0.0707], ["N", 0.1667, 0.3333, 0.0707], ["N", 0.3333, 0.6667, 0.0707], ["N", 0.3333, 0.1667, 0.0707], ["N", 0.5, 0.5, 0.0707], ["N", 0.6667, 0.8333, 0.0707], ["N", 0.5, 0.0, 0.0707], ["N", 0.6667, 0.3333, 0.0707], ["N", 0.8333, 0.6667, 0.0707], ["N", 0.8333, 0.1667, 0.0707], ["Ga", 0.0, 0.5, 0.1134], ["Ga", 0.1667, 0.8333, 0.1134], ["Ga", 0.0, 0.0, 0.1134], ["Ga", 0.1667, 0.3333, 0.1134], ["Ga", 0.3333, 0.6667, 0.1134], ["Ga", 0.3333, 0.1667, 0.1134], ["Ga", 0.5, 0.5, 0.1134], ["Ga", 0.6667, 0.8333, 0.1134], ["Ga", 0.5, 0.0, 0.1134], ["Ga", 0.6667, 0.3333, 0.1134], ["Ga", 0.8333, 0.6667, 0.1134], ["Ga", 0.8333, 0.1667, 0.1134], ["N", 0.1667, 0.6667, 0.1274], ["N", 0.3333, 1.0, 0.1274], ["N", 0.1667, 0.1667, 0.1274], ["N", 0.3333, 0.5, 0.1274], ["N", 0.5, 0.8333, 0.1274], ["N", 0.5, 0.3333, 0.1274], ["N", 0.6667, 0.6667, 0.1274], ["N", 0.8333, 1.0, 0.1274], ["N", 0.6667, 0.1667, 0.1274], ["N", 0.8333, 0.5, 0.1274], ["N", 0.0, 0.8333, 0.1274], ["N", 1.0, 0.3333, 0.1274], ["Ga", 0.1667, 0.6667, 0.1701], ["Ga", 0.3333, 1.0, 0.1701], ["Ga", 0.1667, 0.1667, 0.1701], ["Ga", 0.3333, 0.5, 0.1701], ["Ga", 0.5, 0.8333, 0.1701], ["Ga", 0.5, 0.3333, 0.1701], ["Ga", 0.6667, 0.6667, 0.1701], ["Ga", 0.8333, 1.0, 0.1701], ["Ga", 0.6667, 0.1667, 0.1701], ["Ga", 0.8333, 0.5, 0.1701], ["Ga", 0.0, 0.8333, 0.1701], ["Ga", 1.0, 0.3333, 0.1701], ["N", 0.0, 0.5, 0.1841], ["N", 0.1667, 0.8333, 0.1841], ["N", 0.0, 0.0, 0.1841], ["N", 0.1667, 0.3333, 0.1841], ["N", 0.3333, 0.6667, 0.1841], ["N", 0.3333, 0.1667, 0.1841], ["N", 0.5, 0.5, 0.1841], ["N", 0.6667, 0.8333, 0.1841], ["N", 0.5, 0.0, 0.1841], ["N", 0.6667, 0.3333, 0.1841], ["N", 0.8333, 0.6667, 0.1841], ["N", 0.8333, 0.1667, 0.1841], ["Ga", 0.0, 0.5, 0.2269], ["Ga", 0.1667, 0.8333, 0.2269], ["Ga", 0.0, 0.0, 0.2269], ["Ga", 0.1667, 0.3333, 0.2269], ["Ga", 0.3333, 0.6667, 0.2269], ["Ga", 0.3333, 0.1667, 0.2269], ["Ga", 0.5, 0.5, 0.2269], ["Ga", 0.6667, 0.8333, 0.2269], ["Ga", 0.5, 0.0, 0.2269], ["Ga", 0.6667, 0.3333, 0.2269], ["Ga", 0.8333, 0.6667, 0.2269], ["Ga", 0.8333, 0.1667, 0.2269], ["N", 0.1667, 0.6667, 0.2408], ["N", 0.3333, 1.0, 0.2408], ["N", 0.1667, 0.1667, 0.2408], ["N", 0.3333, 0.5, 0.2408], ["N", 0.5, 0.8333, 0.2408], ["N", 0.5, 0.3333, 0.2408], ["N", 0.6667, 0.6667, 0.2408], ["N", 0.8333, 1.0, 0.2408], ["N", 0.6667, 0.1667, 0.2408], ["N", 0.8333, 0.5, 0.2408], ["N", 0.0, 0.8333, 0.2408], ["N", 1.0, 0.3333, 0.2408], ["H", 0.3333, 1.0, 0.2631], ["H", 0.1667, 0.1667, 0.2631], ["H", 0.3333, 0.5, 0.2631], ["H", 0.5, 0.8333, 0.2631], ["H", 0.6667, 0.6667, 0.2631], ["H", 0.6667, 0.1667, 0.2631], ["H", 0.8333, 0.5, 0.2631], ["H", 0.0, 0.8333, 0.2631], ["H", 1.0, 0.3333, 0.2631], ["N", 0.1596, 0.6289, 0.9074], ["Ti", 0.6953, 0.5526, 0.725], ["N", 0.3116, 0.9825, 0.805], ["O", 0.3633, 0.1347, 0.8811], ["N", 0.9942, 0.2309, 0.7719], ["N", 0.3058, 0.2147, 0.9559], ["O", 0.0784, 0.7232, 0.8174], ["Si", 0.7302, 0.2371, 0.8974], ["Ti", 0.9996, 0.8031, 0.9361], ["N", 0.4535, 0.1266, 0.752], ["Si", 0.3894, 0.9602, 0.738], ["O", 0.3183, 0.6805, 0.9599], ["Si", 0.1688, 0.6363, 0.9454], ["O", 0.5327, 0.9791, 0.6512], ["Ti", 0.7197, 0.8571, 0.7394], ["O", 0.8222, 0.19, 0.8764], ["Ti", 0.6558, 0.678, 0.9464], ["N", 0.1093, 0.9551, 0.8427], ["Si", 0.5231, 0.8297, 0.7797], ["Si", 0.8994, 0.7222, 0.7728], ["Ti", 0.7406, 0.3012, 0.8342], ["O", 0.4585, 0.8837, 0.7549], ["Ti", 0.1192, 0.9432, 0.7369], ["Si", 0.9037, 0.1241, 0.8966], ["N", 0.8712, 0.2034, 0.6558], ["Si", 0.0532, 0.5735, 0.8291], ["O", 0.4098, 0.9406, 0.7029], ["O", 0.6038, 0.8743, 0.6987], ["O", 0.0656, 0.262, 0.7005], ["N", 0.055, 0.4732, 0.9602], ["O", 0.548, 0.0962, 0.8255], ["O", 0.51, 0.4917, 0.9605], ["Si", 0.6636, 0.5011, 0.7978], ["Ti", 0.2643, 0.4331, 0.7062], ["N", 0.4397, 0.6218, 0.8559], ["O", 0.8128, 0.2093, 0.8151], ["Si", 0.7855, 0.2666, 0.6769], ["O", 0.1256, 0.6644, 0.7026], ["Ti", 0.481, 0.3257, 0.6735], ["O", 0.0188, 0.9854, 0.9598], ["O", 0.3287, 0.3223, 0.6952], ["O", 0.394, 0.2879, 0.7796], ["O", 0.8296, 0.6978, 0.9598], ["O", 0.5178, 0.6917, 0.7641], ["O", 0.1681, 0.8686, 0.6516], ["N", 0.6429, 0.8205, 0.9592], ["O", 0.5929, 0.3036, 0.9616], ["O", 0.6836, 0.699, 0.9082], ["Ti", 0.3206, 0.7105, 0.8816], ["Ti", 0.5964, 0.9432, 0.9309], ["Si", 0.4922, 0.2898, 0.8814], ["O", 0.1043, 0.4925, 0.7406], ["Ti", 0.2231, 0.9611, 0.8753], ["O", 0.16, 0.3534, 0.6512], ["Ti", 0.1252, 0.4277, 0.776], ["N", 0.2977, 0.5143, 0.7989], ["Si", 0.9517, 0.3233, 0.9409], ["N", 0.3485, 0.1589, 0.6535], ["O", 0.68, 0.5763, 0.8616], ["O", 0.8434, 0.8367, 0.8632], ["O", 0.126, 0.9736, 0.9117], ["O", 0.5123, 0.4662, 0.6513], ["O", 0.89, 0.3727, 0.7018], ["N", 0.5596, 0.3779, 0.714], ["O", 0.4468, 0.3669, 0.8577], ["Si", 0.5234, 0.5343, 0.8499], ["O", 0.61, 0.108, 0.9136], ["N", 0.7139, 0.3578, 0.6569], ["Ti", 0.1865, 0.0285, 0.6747], ["O", 0.9881, 0.5592, 0.6507], ["N", 0.2018, 0.6059, 0.8462], ["N", 0.7003, 0.9417, 0.7742], ["O", 0.8761, 0.0114, 0.7272], ["Si", 0.8313, 0.5353, 0.6637], ["O", 0.5934, 0.746, 0.6502], ["Ti", 0.9677, 0.5404, 0.8914], ["O", 0.0028, 0.0983, 0.8738], ["Ti", 0.0325, 0.1715, 0.7378], ["O", 0.0314, 0.4845, 0.7988], ["N", 0.651, 0.3491, 0.8064], ["O", 0.8333, 0.2065, 0.9622], ["Ti", 0.8496, 0.0935, 0.7958], ["N", 0.2871, 0.4044, 0.7451], ["O", 0.7781, 0.9934, 0.9126], ["Si", 0.5565, 0.7166, 0.684], ["O", 0.2237, 0.8627, 0.7422], ["N", 0.9215, 0.6872, 0.9002], ["O", 0.0419, 0.0773, 0.656], ["O", 0.3967, 0.6045, 0.693], ["O", 0.2927, 0.6839, 0.6501], ["N", 0.1137, 0.7569, 0.9565], ["Ti", 0.9808, 0.5342, 0.7235], ["N", 0.0278, 0.231, 0.9233], ["Si", 0.0273, 0.2182, 0.6657], ["Ti", 0.1633, 0.7076, 0.6657], ["O", 0.465, 0.8099, 0.9065], ["O", 0.6516, 0.6823, 0.7066], ["O", 0.5458, 0.5304, 0.8136], ["O", 0.5094, 0.3621, 0.9128], ["O", 0.616, 0.509, 0.7639], ["O", 0.8973, 0.5962, 0.7518], ["O", 0.1632, 0.1273, 0.7472], ["O", 0.8064, 0.7591, 0.75], ["Si", 0.1346, 0.8869, 0.8098], ["N", 0.0426, 0.8749, 0.7786], ["O", 0.6433, 0.2903, 0.8742], ["O", 0.9178, 0.0146, 0.82], ["O", 0.2842, 0.0839, 0.7094], ["N", 0.3284, 0.8805, 0.8618], ["N", 0.4376, 0.8057, 0.8122], ["Si", 0.3449, 0.6313, 0.8275], ["O", 0.6639, 0.1404, 0.6958], ["O", 0.8421, 0.5729, 0.6983], ["N", 0.8661, 0.3743, 0.915], ["O", 0.8125, 0.6426, 0.8018], ["O", 0.5118, 0.9762, 0.9609], ["N", 0.9093, 0.4782, 0.8509], ["Si", 0.7882, 0.6999, 0.8832], ["Ti", 0.461, 0.1691, 0.7925], ["Si", 0.4785, 0.335, 0.9475], ["O", 0.8093, 0.6507, 0.648], ["Si", 0.9698, 0.9771, 0.8497], ["O", 0.0401, 0.896, 0.702], ["Ti", 0.3823, 0.2475, 0.7369], ["Si", 0.4099, 0.9379, 0.8279], ["Ti", 0.42, 0.4942, 0.7747], ["Ti", 0.1318, 0.1244, 0.9346], ["Si", 0.5524, 0.9836, 0.6856]]}, "structure_after_r2scan": {"lattice_angstrom": [[9.567, 5.524, 0.0], [-9.567, 5.524, 0.0], [0.0, 0.0, 45.794]], "sites_fractional": [["Ga", 0.0011, 0.506, 0.6103], ["Ga", 0.1717, 0.8448, 0.6103], ["Ga", 0.0061, 0.0116, 0.6141], ["Ga", 0.1734, 0.3422, 0.6114], ["Ga", 0.3363, 0.6715, 0.6119], ["Ga", 0.3411, 0.1712, 0.6128], ["Ga", 0.5072, 0.5028, 0.6131], ["Ga", 0.6596, 0.825, 0.6149], ["Ga", 0.5057, 0.9999, 0.6136], ["Ga", 0.6744, 0.3356, 0.6147], ["Ga", 0.8332, 0.67, 0.6102], ["Ga", 0.8373, 0.1711, 0.6149], ["N", 0.1678, 0.6735, 0.598], ["N", 0.342, 0.0043, 0.5983], ["N", 0.1721, 0.1723, 0.5986], ["N", 0.3408, 0.5065, 0.599], ["N", 0.5024, 0.8346, 0.5983], ["N", 0.5085, 0.3359, 0.5987], ["N", 0.6676, 0.6685, 0.5975], ["N", 0.832, 0.9986, 0.6017], ["N", 0.6712, 0.1685, 0.5998], ["N", 0.8345, 0.5022, 0.5973], ["N", 0.0024, 0.8429, 0.5995], ["N", 0.0027, 0.339, 0.5983], ["Ga", 0.1669, 0.6674, 0.5555], ["Ga", 0.3357, 0.0013, 0.5559], ["Ga", 0.1676, 0.1671, 0.5561], ["Ga", 0.3349, 0.501, 0.5562], ["Ga", 0.5008, 0.8338, 0.5561], ["Ga", 0.5018, 0.3338, 0.5564], ["Ga", 0.6659, 0.6668, 0.5557], ["Ga", 0.8325, 0.9992, 0.5574], ["Ga", 0.6674, 0.1674, 0.5569], ["Ga", 0.8324, 0.4992, 0.5554], ["Ga", 0.0, 0.8351, 0.556], ["Ga", 0.9998, 0.3336, 0.5559], ["N", 0.0, 0.5, 0.542], ["N", 0.1667, 0.8333, 0.542], ["N", 0.0, 0.0, 0.542], ["N", 0.1667, 0.3333, 0.542], ["N", 0.3333, 0.6667, 0.542], ["N", 0.3333, 0.1667, 0.542], ["N", 0.5, 0.5, 0.542], ["N", 0.6667, 0.8333, 0.542], ["N", 0.5, 0.0, 0.542], ["N", 0.6667, 0.3333, 0.542], ["N", 0.8333, 0.6667, 0.542], ["N", 0.8333, 0.1667, 0.542], ["Ga", 0.0, 0.5, 0.4993], ["Ga", 0.1667, 0.8333, 0.4993], ["Ga", 0.0, 0.0, 0.4993], ["Ga", 0.1667, 0.3333, 0.4993], ["Ga", 0.3333, 0.6667, 0.4993], ["Ga", 0.3333, 0.1667, 0.4993], ["Ga", 0.5, 0.5, 0.4993], ["Ga", 0.6667, 0.8333, 0.4993], ["Ga", 0.5, 0.0, 0.4993], ["Ga", 0.6667, 0.3333, 0.4993], ["Ga", 0.8333, 0.6667, 0.4993], ["Ga", 0.8333, 0.1667, 0.4993], ["N", 0.1667, 0.6667, 0.4853], ["N", 0.3333, 1.0, 0.4853], ["N", 0.1667, 0.1667, 0.4853], ["N", 0.3333, 0.5, 0.4853], ["N", 0.5, 0.8333, 0.4853], ["N", 0.5, 0.3333, 0.4853], ["N", 0.6667, 0.6667, 0.4853], ["N", 0.8333, 1.0, 0.4853], ["N", 0.6667, 0.1667, 0.4853], ["N", 0.8333, 0.5, 0.4853], ["N", 0.0, 0.8333, 0.4853], ["N", 1.0, 0.3333, 0.4853], ["Ga", 0.1667, 0.6667, 0.4425], ["Ga", 0.3333, 1.0, 0.4425], ["Ga", 0.1667, 0.1667, 0.4425], ["Ga", 0.3333, 0.5, 0.4425], ["Ga", 0.5, 0.8333, 0.4425], ["Ga", 0.5, 0.3333, 0.4425], ["Ga", 0.6667, 0.6667, 0.4425], ["Ga", 0.8333, 1.0, 0.4425], ["Ga", 0.6667, 0.1667, 0.4425], ["Ga", 0.8333, 0.5, 0.4425], ["Ga", 0.0, 0.8333, 0.4425], ["Ga", 1.0, 0.3333, 0.4425], ["N", 0.0, 0.5, 0.4286], ["N", 0.1667, 0.8333, 0.4286], ["N", 0.0, 0.0, 0.4286], ["N", 0.1667, 0.3333, 0.4286], ["N", 0.3333, 0.6667, 0.4286], ["N", 0.3333, 0.1667, 0.4286], ["N", 0.5, 0.5, 0.4286], ["N", 0.6667, 0.8333, 0.4286], ["N", 0.5, 0.0, 0.4286], ["N", 0.6667, 0.3333, 0.4286], ["N", 0.8333, 0.6667, 0.4286], ["N", 0.8333, 0.1667, 0.4286], ["Ga", 0.0, 0.5, 0.3858], ["Ga", 0.1667, 0.8333, 0.3858], ["Ga", 0.0, 0.0, 0.3858], ["Ga", 0.1667, 0.3333, 0.3858], ["Ga", 0.3333, 0.6667, 0.3858], ["Ga", 0.3333, 0.1667, 0.3858], ["Ga", 0.5, 0.5, 0.3858], ["Ga", 0.6667, 0.8333, 0.3858], ["Ga", 0.5, 0.0, 0.3858], ["Ga", 0.6667, 0.3333, 0.3858], ["Ga", 0.8333, 0.6667, 0.3858], ["Ga", 0.8333, 0.1667, 0.3858], ["N", 0.1667, 0.6667, 0.3719], ["N", 0.3333, 1.0, 0.3719], ["N", 0.1667, 0.1667, 0.3719], ["N", 0.3333, 0.5, 0.3719], ["N", 0.5, 0.8333, 0.3719], ["N", 0.5, 0.3333, 0.3719], ["N", 0.6667, 0.6667, 0.3719], ["N", 0.8333, 1.0, 0.3719], ["N", 0.6667, 0.1667, 0.3719], ["N", 0.8333, 0.5, 0.3719], ["N", 0.0, 0.8333, 0.3719], ["N", 1.0, 0.3333, 0.3719], ["H", 0.3333, 1.0, 0.3496], ["H", 0.1667, 0.1667, 0.3496], ["H", 0.3333, 0.5, 0.3496], ["H", 0.5, 0.8333, 0.3496], ["H", 0.6667, 0.6667, 0.3496], ["H", 0.6667, 0.1667, 0.3496], ["H", 0.8333, 0.5, 0.3496], ["H", 0.0, 0.8333, 0.3496], ["H", 1.0, 0.3333, 0.3496], ["Ga", 0.0031, 0.493, 0.9988], ["Ga", 0.1607, 0.8219, 0.9975], ["Ga", 0.9947, 0.9939, 0.9998], ["Ga", 0.1618, 0.3345, 0.0051], ["Ga", 0.3335, 0.6701, 0.9998], ["Ga", 0.3254, 0.1661, 0.997], ["Ga", 0.4981, 0.4962, 0.0022], ["Ga", 0.6596, 0.832, 0.9997], ["Ga", 0.4983, 0.9963, 0.9989], ["Ga", 0.6573, 0.3252, 0.9994], ["Ga", 0.8335, 0.6651, 0.0006], ["Ga", 0.8281, 0.1655, 0.0007], ["N", 0.1636, 0.6622, 0.0148], ["N", 0.3266, 0.9974, 0.0108], ["N", 0.1602, 0.1642, 0.0135], ["N", 0.3321, 0.5, 0.0135], ["N", 0.4966, 0.831, 0.0155], ["N", 0.4915, 0.3276, 0.0149], ["N", 0.6654, 0.6639, 0.0142], ["N", 0.8309, 0.998, 0.0132], ["N", 0.6616, 0.1638, 0.0145], ["N", 0.8318, 0.4945, 0.0116], ["N", 0.9999, 0.8311, 0.0139], ["N", 0.9951, 0.328, 0.0163], ["Ga", 0.1663, 0.6665, 0.0565], ["Ga", 0.3324, 0.9994, 0.0549], ["Ga", 0.1664, 0.1654, 0.0567], ["Ga", 0.3341, 0.5016, 0.0571], ["Ga", 0.4997, 0.8334, 0.0569], ["Ga", 0.4987, 0.3319, 0.0568], ["Ga", 0.6671, 0.6671, 0.0567], ["Ga", 0.8331, 0.9999, 0.0562], ["Ga", 0.6655, 0.166, 0.0565], ["Ga", 0.8333, 0.4988, 0.0556], ["Ga", 0.0008, 0.833, 0.0564], ["Ga", 0.9984, 0.333, 0.0579], ["N", 0.0, 0.5, 0.0707], ["N", 0.1667, 0.8333, 0.0707], ["N", 0.0, 0.0, 0.0707], ["N", 0.1667, 0.3333, 0.0707], ["N", 0.3333, 0.6667, 0.0707], ["N", 0.3333, 0.1667, 0.0707], ["N", 0.5, 0.5, 0.0707], ["N", 0.6667, 0.8333, 0.0707], ["N", 0.5, 0.0, 0.0707], ["N", 0.6667, 0.3333, 0.0707], ["N", 0.8333, 0.6667, 0.0707], ["N", 0.8333, 0.1667, 0.0707], ["Ga", 0.0, 0.5, 0.1134], ["Ga", 0.1667, 0.8333, 0.1134], ["Ga", 0.0, 0.0, 0.1134], ["Ga", 0.1667, 0.3333, 0.1134], ["Ga", 0.3333, 0.6667, 0.1134], ["Ga", 0.3333, 0.1667, 0.1134], ["Ga", 0.5, 0.5, 0.1134], ["Ga", 0.6667, 0.8333, 0.1134], ["Ga", 0.5, 0.0, 0.1134], ["Ga", 0.6667, 0.3333, 0.1134], ["Ga", 0.8333, 0.6667, 0.1134], ["Ga", 0.8333, 0.1667, 0.1134], ["N", 0.1667, 0.6667, 0.1274], ["N", 0.3333, 1.0, 0.1274], ["N", 0.1667, 0.1667, 0.1274], ["N", 0.3333, 0.5, 0.1274], ["N", 0.5, 0.8333, 0.1274], ["N", 0.5, 0.3333, 0.1274], ["N", 0.6667, 0.6667, 0.1274], ["N", 0.8333, 1.0, 0.1274], ["N", 0.6667, 0.1667, 0.1274], ["N", 0.8333, 0.5, 0.1274], ["N", 0.0, 0.8333, 0.1274], ["N", 1.0, 0.3333, 0.1274], ["Ga", 0.1667, 0.6667, 0.1701], ["Ga", 0.3333, 1.0, 0.1701], ["Ga", 0.1667, 0.1667, 0.1701], ["Ga", 0.3333, 0.5, 0.1701], ["Ga", 0.5, 0.8333, 0.1701], ["Ga", 0.5, 0.3333, 0.1701], ["Ga", 0.6667, 0.6667, 0.1701], ["Ga", 0.8333, 1.0, 0.1701], ["Ga", 0.6667, 0.1667, 0.1701], ["Ga", 0.8333, 0.5, 0.1701], ["Ga", 0.0, 0.8333, 0.1701], ["Ga", 1.0, 0.3333, 0.1701], ["N", 0.0, 0.5, 0.1841], ["N", 0.1667, 0.8333, 0.1841], ["N", 0.0, 0.0, 0.1841], ["N", 0.1667, 0.3333, 0.1841], ["N", 0.3333, 0.6667, 0.1841], ["N", 0.3333, 0.1667, 0.1841], ["N", 0.5, 0.5, 0.1841], ["N", 0.6667, 0.8333, 0.1841], ["N", 0.5, 0.0, 0.1841], ["N", 0.6667, 0.3333, 0.1841], ["N", 0.8333, 0.6667, 0.1841], ["N", 0.8333, 0.1667, 0.1841], ["Ga", 0.0, 0.5, 0.2269], ["Ga", 0.1667, 0.8333, 0.2269], ["Ga", 0.0, 0.0, 0.2269], ["Ga", 0.1667, 0.3333, 0.2269], ["Ga", 0.3333, 0.6667, 0.2269], ["Ga", 0.3333, 0.1667, 0.2269], ["Ga", 0.5, 0.5, 0.2269], ["Ga", 0.6667, 0.8333, 0.2269], ["Ga", 0.5, 0.0, 0.2269], ["Ga", 0.6667, 0.3333, 0.2269], ["Ga", 0.8333, 0.6667, 0.2269], ["Ga", 0.8333, 0.1667, 0.2269], ["N", 0.1667, 0.6667, 0.2408], ["N", 0.3333, 1.0, 0.2408], ["N", 0.1667, 0.1667, 0.2408], ["N", 0.3333, 0.5, 0.2408], ["N", 0.5, 0.8333, 0.2408], ["N", 0.5, 0.3333, 0.2408], ["N", 0.6667, 0.6667, 0.2408], ["N", 0.8333, 1.0, 0.2408], ["N", 0.6667, 0.1667, 0.2408], ["N", 0.8333, 0.5, 0.2408], ["N", 0.0, 0.8333, 0.2408], ["N", 1.0, 0.3333, 0.2408], ["H", 0.3333, 1.0, 0.2631], ["H", 0.1667, 0.1667, 0.2631], ["H", 0.3333, 0.5, 0.2631], ["H", 0.5, 0.8333, 0.2631], ["H", 0.6667, 0.6667, 0.2631], ["H", 0.6667, 0.1667, 0.2631], ["H", 0.8333, 0.5, 0.2631], ["H", 0.0, 0.8333, 0.2631], ["H", 1.0, 0.3333, 0.2631], ["N", 0.1685, 0.627, 0.9077], ["Ti", 0.6957, 0.5433, 0.7249], ["N", 0.3261, 0.9799, 0.8069], ["O", 0.377, 0.1312, 0.8834], ["N", 0.0122, 0.2282, 0.7714], ["N", 0.311, 0.2146, 0.9557], ["O", 0.0937, 0.7197, 0.8182], ["Si", 0.7415, 0.2341, 0.8977], ["Ti", 0.0061, 0.7964, 0.9355], ["N", 0.4611, 0.1252, 0.7533], ["Si", 0.4072, 0.9593, 0.7399], ["O", 0.3247, 0.6796, 0.9604], ["Si", 0.1757, 0.6347, 0.9456], ["O", 0.5353, 0.978, 0.6521], ["Ti", 0.7274, 0.8412, 0.7423], ["O", 0.8335, 0.1845, 0.877], ["Ti", 0.6635, 0.6767, 0.9453], ["N", 0.1259, 0.9526, 0.8442], ["Si", 0.5396, 0.8275, 0.782], ["Si", 0.9172, 0.715, 0.7736], ["Ti", 0.7513, 0.2928, 0.8344], ["O", 0.4901, 0.8981, 0.7573], ["Ti", 0.1374, 0.9391, 0.7387], ["Si", 0.9127, 0.1193, 0.898], ["N", 0.8741, 0.1954, 0.6559], ["Si", 0.0664, 0.5674, 0.8286], ["O", 0.4222, 0.9377, 0.7049], ["O", 0.6119, 0.872, 0.6989], ["O", 0.064, 0.2517, 0.7011], ["N", 0.0638, 0.471, 0.961], ["O", 0.5629, 0.0914, 0.8277], ["O", 0.5167, 0.4911, 0.9604], ["Si", 0.6781, 0.4958, 0.7985], ["Ti", 0.2623, 0.438, 0.7099], ["N", 0.4511, 0.6149, 0.8571], ["O", 0.8287, 0.2106, 0.8138], ["Si", 0.7923, 0.2627, 0.6769], ["O", 0.1335, 0.6655, 0.7036], ["Ti", 0.4607, 0.3211, 0.6753], ["O", 0.0269, 0.9848, 0.9592], ["O", 0.314, 0.313, 0.6961], ["O", 0.4031, 0.2832, 0.7818], ["O", 0.8342, 0.6959, 0.96], ["O", 0.5307, 0.6897, 0.765], ["O", 0.1733, 0.8664, 0.6522], ["N", 0.6485, 0.8164, 0.9594], ["O", 0.597, 0.302, 0.9616], ["O", 0.7078, 0.7135, 0.9079], ["Ti", 0.3314, 0.7049, 0.8824], ["Ti", 0.6038, 0.9405, 0.9313], ["Si", 0.5043, 0.2871, 0.8818], ["O", 0.1267, 0.4805, 0.737], ["Ti", 0.238, 0.9567, 0.8769], ["O", 0.1605, 0.3469, 0.6511], ["Ti", 0.145, 0.4245, 0.7752], ["N", 0.3114, 0.5071, 0.8001], ["Si", 0.961, 0.3217, 0.9413], ["N", 0.3477, 0.1545, 0.6534], ["O", 0.6882, 0.5669, 0.8637], ["O", 0.8554, 0.8281, 0.8607], ["O", 0.1374, 0.9645, 0.9126], ["O", 0.509, 0.4635, 0.6521], ["O", 0.9012, 0.37, 0.7013], ["N", 0.556, 0.3725, 0.7143], ["O", 0.4566, 0.3591, 0.8573], ["Si", 0.5346, 0.528, 0.8506], ["O", 0.6196, 0.106, 0.9138], ["N", 0.726, 0.3549, 0.6567], ["Ti", 0.1922, 0.0261, 0.6762], ["O", 0.9952, 0.5602, 0.6513], ["N", 0.2107, 0.5964, 0.8472], ["N", 0.7193, 0.9291, 0.778], ["O", 0.8803, 0.995, 0.7288], ["Si", 0.8365, 0.53, 0.6647], ["O", 0.5962, 0.7413, 0.6511], ["Ti", 0.9809, 0.5358, 0.8903], ["O", 0.0145, 0.0839, 0.8781], ["Ti", 0.0348, 0.1564, 0.7372], ["O", 0.0526, 0.484, 0.7977], ["N", 0.6595, 0.3413, 0.8075], ["O", 0.8399, 0.2065, 0.9623], ["Ti", 0.8695, 0.0935, 0.7964], ["N", 0.308, 0.405, 0.7463], ["O", 0.7857, 0.9913, 0.9142], ["Si", 0.561, 0.7139, 0.6851], ["O", 0.2423, 0.8582, 0.7449], ["N", 0.9322, 0.6812, 0.9001], ["O", 0.0442, 0.0706, 0.6567], ["O", 0.4008, 0.6026, 0.6949], ["O", 0.2965, 0.6789, 0.6507], ["N", 0.1195, 0.7535, 0.957], ["Ti", 0.9939, 0.5275, 0.7239], ["N", 0.0365, 0.2284, 0.9244], ["Si", 0.0307, 0.2123, 0.6662], ["Ti", 0.1694, 0.7066, 0.6665], ["O", 0.4735, 0.8008, 0.9079], ["O", 0.6546, 0.6768, 0.7078], ["O", 0.5641, 0.5302, 0.8144], ["O", 0.519, 0.3642, 0.9127], ["O", 0.6292, 0.4999, 0.7647], ["O", 0.9291, 0.595, 0.7536], ["O", 0.1741, 0.123, 0.7474], ["O", 0.8179, 0.7444, 0.7508], ["Si", 0.1486, 0.8837, 0.8111], ["N", 0.0552, 0.8727, 0.7797], ["O", 0.656, 0.2893, 0.8749], ["O", 0.9475, 0.033, 0.8226], ["O", 0.2985, 0.0817, 0.7095], ["N", 0.3408, 0.8748, 0.8634], ["N", 0.4472, 0.7989, 0.8137], ["Si", 0.3558, 0.6242, 0.8288], ["O", 0.6738, 0.1381, 0.6966], ["O", 0.8457, 0.564, 0.6997], ["N", 0.878, 0.3735, 0.9149], ["O", 0.8294, 0.6332, 0.8024], ["O", 0.5179, 0.973, 0.9611], ["N", 0.9201, 0.4713, 0.8502], ["Si", 0.802, 0.6979, 0.8827], ["Ti", 0.4704, 0.1662, 0.7941], ["Si", 0.4838, 0.3341, 0.9472], ["O", 0.8117, 0.6446, 0.6493], ["Si", 0.9872, 0.9754, 0.8511], ["O", 0.0528, 0.8915, 0.7042], ["Ti", 0.3872, 0.2418, 0.7386], ["Si", 0.4236, 0.9337, 0.8294], ["Ti", 0.4369, 0.4909, 0.7764], ["Ti", 0.1394, 0.1203, 0.9334], ["Si", 0.5615, 0.9817, 0.6864]]}, "definitions": "The barrier for holes is the channel's valence edge less the insulator's, and that for electrons is the insulator's conduction edge less the channel's. By our own rule, the glass's valence edge passes over one filled level for every 20 anions, which in oxides usually puts it 0.2 to 0.7 eV under the highest, and with nitrogen can put it further. Its conduction edge passes over up to as many empty levels that are spread over fewer than ten atoms.", "run_times": ["r²SCAN and HSE06 on the channel's crystal (4 atoms): 11 s on 16 vCPUs (Intel Xeon).", "melt, quench and vibrations of the glass with PET-MAD, 6 runs (115 atoms): 1,496 to 3,101 s each on 4 vCPUs (AMD EPYC).", "r²SCAN relaxation of the glass in the DFT code, 6 runs (115 atoms): 349 to 1,073 s each on 16 vCPUs (Intel Xeon).", "levels of the glass in the DFT code, once with HSE06 and twice with dielectric-dependent PBE0, 6 runs (115 atoms): 582 to 804 s each on 16 vCPUs (Intel Xeon).", "melt and quench of the insulator on the channel with PET-MAD, 10 runs (296 atoms): 568 to 1,846 s each on 16 vCPUs (AMD EPYC, Intel Xeon).", "r²SCAN relaxation of the stack in the DFT code, 10 runs (386 atoms): 430 to 943 s each on 16 vCPUs (Intel Xeon)."]}